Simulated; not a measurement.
{"formula": "Ba3PdTe2O9", "space_group": "P-3m1", "property": "electronic permittivity and Born charges", "method": {"name": "HSE06 perturbation theory, with the ions held, on the structure from r²SCAN, in its magnetic order", "program": "dft", "known_error": "In our tests of HSE06 on 15 magnetic insulators, beside four in which it gave no value or didn't finish, the electronic permittivity was typically 6% from the measured one, and no crystal's mean error was much over 10%, except in two compounds of Eu, whose values were 20 and 51% too high, but no tested crystal had a moment on a 4d or 5d metal."}, "notes": ["HSE06, or a U, can also open a gap in a crystal that is really a metal, and an insulator's response then doesn't apply to it.", "The structure's stability wasn't tested in HSE06.", "The remaining notes are on the crystal's structure and ground state.", "Without a U, r²SCAN can turn an insulating oxide or halide with moments into a metal.", "r²SCAN can give a metal moments that are too large, or that the real one lacks, and can choose the wrong order."], "caution": "Some of these results are doubtful; see the notes after them.", "values": {"electronic_permittivity": null, "refractive_index": null, "principal_refractive_indices": null, "birefringence": null, "reflectance_below_the_gap": null, "electronic_polarisability_Å3_per_formula_unit": null, "electronic_permittivity_tensor": null, "born_charges_e": null}, "structure": {"cell": {"a": 5.93, "c": 7.288}, "sites": [["Ba", "1a", 0, 0, 0], ["Ba", "2d", "1/3", "2/3", 0.3394], ["Pd", "1b", 0, 0, 0.5], ["Te", "2d", "1/3", "2/3", 0.8271], ["O", "3e", 0.5, 0, 0], ["O", "6i", 0.1752, 0.8248, 0.6796]], "relaxed_in": "r²SCAN", "starting_structure": "a calculated one from the Alexandria database"}, "ground_state": {"method": "r²SCAN", "program": "dft", "energy_above_hull_meV_per_atom": 94, "magnetic_order": "antiferromagnetic"}, "notes_on_the_results": {"notes": ["The numbers that follow are only as calculated, and are too unsure to count as results. The response to a field didn't converge with the k-points of our usual mesh, and a run on a finer one gave no result.", "Electronic permittivity ε∞, with the ions held: 13.90 in the plane of a and b and 12.85 along c, with a mean of 13.55. Well below the gap and above the vibrations, the mean gives a refractive index of 3.681, and the birefringence is 0.143, with the lower index for a field along c.", "Born charges in e, as means over directions: Ba1 +2.72 (principal values +2.41, +2.88 and +2.88), Ba2 +2.86, Pd +4.24, Te +7.47 (principal values +5.86, +8.27 and +8.27), O1 −3.04 (principal values −5.35, −2.28 and −1.48), O2 −3.08 (principal values −5.38, −1.99 and −1.88).", "The crystal has no gap in r²SCAN, and a separate run found one of 0.37 eV in HSE06. That gap is without spin–orbit coupling, which could narrow or close it.", "Where the gap without exact exchange is narrow or closed, as it is here, HSE06's electronic permittivity can be far off."]}, "run_times": {"this_property": ["HSE06 single point (30 atoms, 36 k-points, spin-polarised): 2.0 min on 16 vCPUs (Intel Xeon).", "HSE06 DFPT permittivity and Born charges with their ground state (30 atoms, 36 k-points, spin-polarised): 1.8 h on 32 vCPUs (Intel Xeon).", "PBEsol+U single point, 6 runs (30 atoms, 36 k-points, spin-polarised): 38 to 64 s each on 4 vCPUs (Intel Xeon), summing to 4.4 min.", "PBEsol+U single point (30 atoms, 144 k-points, spin-polarised): 20 s on 16 vCPUs (Intel Xeon).", "PBEsol+U search for the lowest filling of the orbitals (30 atoms, 9 k-points, spin-polarised, light settings): 16 s on 4 vCPUs (Intel Xeon).", "PBEsol+U single point with band energies, 3 runs (30 atoms, 144 k-points, spin-polarised): from 20 s (bands at 26 k-points) to 55 s (bands at 53 k-points) on 16 vCPUs, summing to 2.0 min.", "HSE06 DFPT permittivity and Born charges with their ground state, unfinished (30 atoms, 72 k-points, spin-polarised): 10 h on 32 vCPUs (Intel Xeon).", "Together these used 379 vCPU-hours."]}}